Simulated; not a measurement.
{"formula": "C4H10N4O2", "space_group": "P2_1/c", "property": "refractive index and optical absorption", "method": {"name": "r²SCAN+rVV10 by independent particles, moved to HSE06's gap, without excitons, local fields, phonons or spin–orbit coupling", "program": "dft", "known_error": "In our tests on three crystals of molecules or rare-gas atoms the refractive index was 6 to 9% too high, partly because their relaxed cells are denser than the measured ones."}, "notes": ["The onsets rest on HSE06's gap, which is too narrow in such crystals, and leave out excitons, which lower a real edge and so take back much of that error, or reverse it. In our two tests, that gap lay 0.3 and 0.4 eV above the measured edge of absorption.", "Coordinates of k are in the reciprocal axes of the conventional cell.", "The remaining notes are on the crystal's structure and ground state.", "In a crystal of molecules, the gap in r²SCAN+rVV10 was typically 35 to 45% narrower than by G₀W₀ in our tests."], "caution": "The crystal's structure or ground state is in some doubt; see the notes after the results.", "values": {"refractive_index_at_long_wavelengths": 1.68, "electronic_permittivity": 2.83, "refractive_index_at_589_nm": 1.7, "refractive_index_at_589_nm_by_polarisation": {"along a": 1.66, "perpendicular to the ab plane": 1.71, "along b": 1.74}, "birefringence_at_long_wavelengths": 0.073, "birefringence_at_589_nm": 0.082, "abbe_number": 42, "onset_of_direct_absorption_at_1_per_μm_eV": 5.92, "onset_above_band_gap_eV": 0.16, "onset_of_direct_absorption_at_10_per_μm_eV": 6.07, "direct_absorption_at_589_nm_per_μm": 0, "efficiency_of_an_ideal_solar_cell_0.5_μm_thick_by_direct_absorption_percent": 0.0}, "structure": {"cell": {"a": 4.763, "b": 5.114, "c": 13.035, "beta": 102.75}, "sites": [["C", "4e", 0.0014, 0.0476, 0.0552], ["C", "4e", 0.1893, 0.1074, 0.8908], ["H", "4e", 0.0664, 0.7527, 0.4462], ["H", "4e", 0.1152, 0.6397, 0.2663], ["H", "4e", 0.2206, 0.0388, 0.1036], ["H", "4e", 0.3614, 0.1008, 0.7609], ["H", "4e", 0.3983, 0.055, 0.5661], ["O", "4e", 0.5029, 0.071, 0.3797], ["N", "4e", 0.1919, 0.0407, 0.7898], ["N", "4e", 0.3306, 0.1991, 0.4402]], "relaxed_in": "r²SCAN+rVV10", "starting_structure": "a measured one from the Crystallography Open Database"}, "ground_state": {"method": "r²SCAN+rVV10", "program": "dft", "energy_above_hull_meV_per_atom": 267, "magnetic_order": "none"}, "notes_on_the_results": {"notes": ["Every transition is moved up by 1.12 eV, which makes the least direct gap 5.88 eV, as in HSE06. The band gap in HSE06 is 5.76 eV, and without phonons nothing is absorbed between the two.", "The transition across r²SCAN+rVV10's least direct gap, at a point near k = (0.27, 0, −0.42), is weak: its Kane energy 2|p|²/m is 0.07 eV, as a mean over polarisations. The first transition at that point whose mean Kane energy is 1 eV or more lies 0.50 eV higher.", "Some polarisation reaches 1 per μm at 5.90 eV, and at 6.01 eV all of them do, a spread of 0.12 eV. The first polarisation lies along b and the last at 33° from c, 90° apart.", "Up to 13 eV, the mean ε₂, smoothed by 0.1 eV, has peaks of 6.4 at 6.4 eV and 2.3 at 8.8 eV.", "The remaining notes are on the crystal's structure and ground state.", "Its volume ends 5% smaller than in the measured structure from which it began. The calculation leaves out thermal and zero-point expansion.", "Another structure of this formula, a measured one (COD 4503129) in space group P-1, made of separate CH₄ON₂ and C₃H₆ON₂ groups, lies 200 meV per atom below the crystal."]}, "run_times": {"this_property": ["HSE06 single point with band energies (40 atoms, 16 k-points, bands at 7 k-points): 21 s on 16 vCPUs (Intel Xeon).", "r²SCAN+rVV10 single point with independent-particle optics (40 atoms, 60 k-points, 30-point k-mesh for the optics, 143 bands, k·p interpolation between the k-points): 21 s on 16 vCPUs (Intel Xeon).", "r²SCAN+rVV10 single point with independent-particle optics (40 atoms, 60 k-points, 1 k-point for the optics, 60 empty bands): 14 s on 16 vCPUs (AMD EPYC).", "Together these used 15 vCPU-minutes."]}}